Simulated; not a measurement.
{"fragment": "CH3C(CH2)NCHCH", "formula": "C5H7N", "face": "NiSi(010)", "about": "Part of a network of reactions for the thermal atomic layer deposition of NiSi on itself. The slab was cut from the crystal at rev-vdW-DF2's lattice (a = 5.156, b = 3.364, c = 5.600 Å), and is 6.7 Å thick, with its lowest 40% of atoms held and Ni and Si outermost. In rev-vdW-DF2 its surface energy is 16% above that of the lowest face that was tried, (111), at chemical potentials midway between those of the film's equilibria with its two neighbouring solids. In rev-vdW-DF2's tests of this slab with Cl, CO and an adatom, a finer k-mesh than the energies' moved an energy of adsorption by up to 0.01 eV (0.9%), a wider cell (where the site was the same) by 0.05 eV (3.9%), and more held layers by 0.03 eV (2.3%), where the percentages are of those energies' mean size. Large adsorbates in the wide cell also shift the top atoms sideways, by up to 0.5 Å, which those tests don't cover. ", "method": "Plane-wave PAW DFT. rev-vdW-DF2 made the structures and vibrations, from starts that learned potentials proposed, and r²SCAN+rVV10, optB88-vdW and RPBE are single points on those structures. optB88-vdW is close kin to rev-vdW-DF2, so their agreement shows little, and RPBE has no dispersion, so it binds large fragments too weakly. A star marks what is adsorbed. Each fragment is alone in its cell on a clean face, where a film that grows is crowded and rough. Energies are electronic, with no zero-point energy unless they say so. The slab is Ni40Si40, with its lowest 32 atoms held, in a cell of 1.16 nm² by 25 Å, with a dipole correction. Its k-mesh is 2×2 shifted for structures and 3×3 shifted for energies, which are extrapolated from a Gaussian smearing of 0.2 eV. Each energy had a search for lower electronic states. rev-vdW-DF2's also tested for a magnet, and the other methods have spin only where it found one. Free molecules and solids were relaxed in rev-vdW-DF2 too, in cells and meshes of their own, and each method has one cutoff for them and the slab. Atoms count as bonded within 1.22 times the sum of their covalent radii plus 0.1 Å, and hollows of different stacking aren't told apart. Wavenumbers are with the slab held still, so by the reduced mass the stretch of a bond to one of its atoms is too low, by up to about half where that atom is much the lighter.", "search": "The learned potential PET-MAD relaxed 112 starts, which were made by docking it at random sites. It then tried 96 changes to the lowest. Another learned potential relaxed 144 more starts. DFT relaxed 5 of the proposed structures.", "known_errors": ["Against 9 binding energies of H, O and small molecules on Ru, Rh and Ir, derived from measurements, the mean absolute error was 0.33 eV (29% of the mean size) in rev-vdW-DF2, 0.49 (43%) in r²SCAN+rVV10, 0.33 (29%) in optB88-vdW and 0.29 (25%) in RPBE. In rev-vdW-DF2, all of them were too strong. RPBE's error is mostly that of NH₃ and two alkanes, which it binds too weakly or not at all. In rev-vdW-DF2, 7 differences between them of over 0.2 eV (0.61 on average) were 25% off, and 100% had the right sign. So rev-vdW-DF2 missed our pass mark (0.2 eV and 25%, with differences under 50% off and 85% right in sign). Trends between faces are barely tested. No measured case had a halogen, a precursor or a large ligand, or was on Mo or a compound.", "A random 75 early fragments were searched again, about three times as hard and from another seed. In rev-vdW-DF2 that found a state over 0.1 eV lower (3% of a mean formation energy) in 6 of them, by at most 0.8 eV. The larger ones among them had had about 50 to 65 starts on PET-MAD, where later ones have 112."], "first_starts_that_became_something_else_on_PET-MAD": {"cyclo[C(CH2)(CH3)CHCHN]*": 1, "cyclo[C(CH3)CH2CHCHN]*": 1, "cyclo[CHCHN(C(CH2)(CH3))]*": 1}, "formation_energy_eV": {"reaction": "5 CH4(g) + NH3(g) → CH3C(CH2)NCHCH* + 8 H2(g)", "rev-vdW-DF2": 3.79, "r²SCAN+rVV10": 4.14, "optB88-vdW": 3.71, "RPBE": 5.8, "range": "2.09 eV, 48% of their mean size (0.43 eV without RPBE)", "signs": "agree"}, "in_rev-vdW-DF2": {"bonded": "C to 1 Si (×2); N to 1 Si", "bonds_to_the_slab_Å": {"C1–Si(s)": [1.88], "N5–Si(s)": [1.9], "C7–Si(s)": [1.98]}, "own_bonds_Å": {"C1–C3": 1.34, "C3–N5": 1.42, "N5–C6": 1.33, "C6–C7": 1.45, "C6–C10": 1.5}, "bader_charge_e": -1.54, "bader_charges_e": {"C1": -0.67, "C3": 0.29, "N5": -1.42, "C6": 0.53, "C7": -0.55, "C10": 0.01}, "work_function_eV": {"clean": 5.01, "with_it": 3.88}, "largest_move_of_a_slab_atom_Å": 0.14, "poses_and_their_eV_above_it_on_the_structures_mesh": [["C to 1 Si (×2); N to 1 Si", 0.0], ["C to 1 Si (×2); N to 1 Si", 0.02], ["C to 1 Ni and 1 Si; N to 1 Si; C to 1 Si; C to 1 Ni", 0.16], ["C to 1 Ni and 1 Si (×2); N to 1 Si; C to 1 Si", 0.26]], "structure_Å": "C1 0.00 0.00 1.81; H2 0.01 0.89 2.45; C3 0.39 -1.14 2.41; H4 0.68 -1.18 3.46; N5 0.47 -2.39 1.73; C6 -0.04 -3.47 2.31; C7 0.22 -4.78 1.74; H8 -0.09 -5.61 2.40; H9 1.28 -4.90 1.44; C10 -0.92 -3.34 3.50; H11 -1.53 -2.42 3.46; H12 -1.59 -4.21 3.57; H13 -0.32 -3.31 4.43; Si(s) -0.71 0.20 0.08; Si(s) 1.33 -2.36 0.04; Si(s) -0.75 -4.92 0.02"}, "run_times": ["a search for a fragment's poses with the learned potential PET-MAD (93 atoms): 964 s on 16 vCPUs (AMD EPYC).", "relaxations with a learned potential, and not DFT (93 atoms): 41 s on one shared H100.", "rev-vdW-DF2 relaxation of a slab, 6 runs (80 to 93 atoms): 40 to 186 s each on 16 vCPUs (AMD EPYC, Intel Xeon).", "rev-vdW-DF2 single point on a slab, with a search for lower electronic states, 3 runs (80 to 93 atoms): 38 to 545 s each on 16 vCPUs (Intel Xeon).", "r²SCAN+rVV10 single point on a slab, with a search for lower electronic states, 2 runs (80 to 93 atoms): 220 to 477 s each on 16 vCPUs (AMD EPYC, Intel Xeon).", "optB88-vdW single point on a slab, with a search for lower electronic states, 2 runs (80 to 93 atoms): 35 to 48 s each on 16 vCPUs (AMD EPYC).", "RPBE single point on a slab, with a search for lower electronic states, 2 runs (80 to 93 atoms): 28 to 138 s each on 16 vCPUs (AMD EPYC, Intel Xeon).", "rev-vdW-DF2 force constants of an adsorbate by finite differences in the DFT code, 3 runs (93 atoms): 496 to 1,070 s each on 16 vCPUs (AMD EPYC, Intel Xeon)."]}